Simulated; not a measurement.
{"formula": "LiAlCr4Te8", "space_group": "F-43m", "property": "magnetic ground state among collinear orders", "method": {"name": "r²SCAN+rVV10", "program": "dft", "known_error": "On insulators without a U in our tests, it told rightly whether a magnet has a net moment or is an antiferromagnet in 124 of 135, missed measured ordered moments by 0.4 μB on average, and gave an order to 9 of 22 that really have none. Its competing phases and elements may have used any of our builds. Put on one zero, their energies agreed within 0.13 meV per atom in nine of ten, but about one magnetic run in fifty ended in another state."}, "notes": ["The moments are spins alone, and a site's is that within a sphere whose radius is about 0.4 of its atom's shortest bond.", "A label such as Te1 counts that element's sites, in the structure's order.", "The values with spin–orbit coupling rest on a further run, with no atom moved and the spins started along c. All the others leave it out."], "caution": "Some of these results are doubtful; see the notes after them.", "structure": {"cell": {"a": 11.415}, "sites": [["Li", "4a", 0, 0, 0], ["Al", "4c", 0.25, 0.25, 0.25], ["Cr", "16e", 0.6287, 0.6287, 0.6287], ["Te", "16e", 0.384, 0.384, 0.384], ["Te", "16e", 0.8646, 0.8646, 0.8646]], "relaxed_in": "r²SCAN+rVV10", "starting_structure": "a calculated one, made by putting other elements into a structure from the Materials Project or the Crystallography Open Database and relaxing it with the learned potential PET-OMat"}, "values": {"magnetic_order": "ferromagnetic", "kind_of_order_is_decided_in_this_method": false, "net_moment_μB_per_formula_unit": 12.0, "magnetisation_T": 0.38, "site_moments_μB": {"Cr": 3.14, "Te1": -0.09, "Te2": -0.17}, "with_spin_orbit": {"sizes_of_spin_moments_μB": {"Cr": 3.14, "Te": 0.13}, "net_spin_moment_μB_per_formula_unit": 12.01}, "without_it_on_the_same_k_points": {"sizes_of_spin_moments_μB": {"Cr": 3.14, "Te": 0.13}, "net_spin_moment_μB_per_formula_unit": 12.0}, "list_of_orders": [{"order": "parallel spins", "energy_meV_per_magnetic_atom": 0}, {"order": "spins opposed in none of the Cr–Cr pairs at 3.92 Å and 2/3 at 4.16 Å", "energy_meV_per_magnetic_atom": 0.7}, {"order": "spins opposed in none of the Cr–Cr pairs at 3.92 Å and half at 4.16 Å", "energy_meV_per_magnetic_atom": 0.9}, {"order": "spins opposed in 2/3 of the Cr–Cr pairs at 3.92 Å and none at 4.16 Å", "energy_meV_per_magnetic_atom": 51}]}, "ground_state": {"method": "r²SCAN+rVV10", "program": "dft", "energy_above_hull_meV_per_atom": 12}, "notes_on_the_results": {"notes": ["By their coarse meshes of k-points, the list's energies can be several meV off.", "The magnetic order is undecided, since the lowest states are too close to rank with confidence. One of them has opposed spins and no net moment, and the values are for another.", "This is the lowest state found from seven collinear starts. The list's distances and energies, per Cr, are from rougher runs with fewer k-points, on the structure relaxed from parallel spins. With the full k-points, and relaxed only where that promised a gain, the best other state lies 0.8 meV per Cr higher. The gap depends on the order: in r²SCAN+rVV10 and on the same k-points, another state, with opposed spins and no net moment, has a gap that is 0.30 eV wider. The list leaves out further states, from +58 up.", "Calculated moments can open a gap as narrow as this crystal's in one that is really a metal, as r²SCAN's do in TaSe₂, though a real gap may also be wider."]}}